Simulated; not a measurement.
{"formula": "AgIrO4", "space_group": "P-1", "property": "orbital make-up of the electronic states", "method": {"name": "r²SCAN, with Löwdin's projections of the states", "program": "our DFT code", "known_error": "In our tests on 61 crystals, our DFT code and VASP agreed within 0.05 eV on a centre and 1 point on a share nine times in ten, but another choice of orbitals often changes a share by 10 to 60% of itself, and typically moves a centre by 0.1 eV, or by 0.3 for an early metal's d and 0.7 for a metal's p."}, "notes": ["Our DFT code projects the states on free atoms' orbitals, made orthogonal by Löwdin's method, and our own script averages over energy, so counts and shares are approximate.", "A shell's centre is the mean energy of the middle 80% of its filled states, over all its element's atoms, and its marks are the means around their 10% and 90% points. Its count includes its share of the bonds, so a formally empty shell has one too.", "What a shell has below the lowest energy that is counted, as in the 2s bands of N, O and F, is left out, so its count can be short.", "Energies are from the Fermi level, and states are counted down to −12 eV. A shell may have gaps between its marks, so its centre is a mean and needn't be a level. Weight in a distant band can pull a mark far out, and the centre too.", "Densities of states are of both spins, and are converged to about 5%, except beside narrow peaks and in dips. Those at the Fermi level are averaged over about 0.1 eV, so beside a steep edge they take in its tail.", "The rest of the states lies in shells that aren't named, such as most elements' outer s, or in no orbital, as between the atoms. Most metals' empty p shells aren't projected on, so their neighbours' counts and shares take in part of that weight.", "These states are calculated without spin–orbit coupling, which would split Ir 5d.", "The remaining notes are on the crystal's structure and ground state.", "Without a U, r²SCAN can turn an insulating oxide or halide with moments into a metal.", "r²SCAN can give a metal moments that are too large, or that the real one lacks, and can choose the wrong order."], "caution": "The crystal's structure or ground state is in some doubt; see the notes after the results.", "values": {"filled_shells": {"Ag 4d": {"electrons_per_atom": 9.6, "centre_eV": -2.85, "lower_mark_eV": -5.0, "upper_mark_eV": -1.4}, "Ir 5d": {"electrons_per_atom": 6.3, "centre_eV": -4.67, "lower_mark_eV": -7.8, "upper_mark_eV": -0.7}, "O 2p": {"electrons_per_atom": 4.7, "centre_eV": -4.54, "lower_mark_eV": -7.8, "upper_mark_eV": -1.2}}, "states_at_the_fermi_level_per_eV_per_atom": 0.28, "mean_states_per_eV_per_atom_in_ranges_from_the_fermi_level": {"−1.5 to 0 eV": 0.54, "−0.3 to 0 eV": 0.44, "0 to 0.3 eV": 0.48, "0 to 1.5 eV": 0.33}, "shares_at_the_fermi_level_percent": {"O 2p": 50, "Ir 5d": 36, "Ag 4d": 9, "the rest": 5}, "states_at_the_fermi_level_per_eV_per_atom_of_its_element": {"Ag 4d": 0.15, "Ir 5d": 0.6, "O 2p": 0.21}}, "structure": {"cell": {"a": 5.126, "b": 5.299, "c": 6.245, "alpha": 67.43, "beta": 74.26, "gamma": 86.25}, "sites": [["Ag", "2i", 0.1548, 0.3569, 0.3083], ["Ir", "2i", 0.2901, 0.0808, 0.8493], ["O", "2i", 0.0153, 0.1464, 0.1131], ["O", "2i", 0.2173, 0.4013, 0.6301], ["O", "2i", 0.4151, 0.7649, 0.0827], ["O", "2i", 0.439, 0.9895, 0.4154]], "relaxed_in": "r²SCAN", "starting_structure": "a calculated one from the Alexandria database"}, "ground_state": {"method": "r²SCAN", "program": "our DFT code", "energy_above_hull_meV_per_atom": 93, "magnetic_order": "antiferromagnetic", "kind_of_order_is_decided_in_this_method": false}, "notes_on_the_results": {"notes": ["Within 1.5 eV of the Fermi level the density of states, per eV and atom and averaged over about 0.1 eV, is highest (0.85) at the lower end of that range. Within 1.5 eV of the Fermi level it is lowest (0.000) at the upper end of that range.", "The remaining notes are on the crystal's structure and ground state.", "The magnetic order is undecided, since the lowest states are too close to rank with confidence.", "Spin–orbit coupling takes the ground state's largest spin moment from 0.29 to 0.20 μB."]}, "run_times": {"this_property": ["Our DFT code, r²SCAN single point with density of states (24 atoms, 196 k-points, 1,176-point k-mesh for the density of states, spin-polarised): 5.8 min on 16 vCPUs (AMD EPYC)."]}}